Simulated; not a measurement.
{"material": "Pm-3m TiIr₃(100) on I4/mmm In(110)", "family": "joints between two conductors", "design": {"substrate": "In", "film": "TiIr3", "fit": 1}, "method": "One abrupt interface between two stoichiometric slabs in vacuum, at 0 K, with the film strained to the substrate. Indices are on the axes of each space group's standard setting. Each crystal was relaxed beforehand in r²SCAN+rVV10 in VASP. The learned potential PET-MAD ranked its faces and endings, and with D3 chose the arrangement, and but for magnetic metals and some other magnets set the film's thinning and inner displacements and each slab's far face, which DFT holds as they are. r²SCAN+rVV10 in our DFT code (PAW, 480 eV, dipole correction) relaxed up to 6 Å on each side of the interface, and the same atoms of each slab alone, for up to three pairs of endings. The values are those of the pair with the highest work of separation less the cost of its two cuts, which is the potential's less what the bare slabs gain in DFT.", "check_against_measurements": {"summary": "The works were compared with published values for 30 pairs. The 6 pairs of solid elements, whose values rest on estimated surface energies, were 0.27 J/m² off (root mean square), but the 24 of a metal on a carbide, nitride or boride, mostly measured as liquid drops and then raised by 28% (the median by which the solid metals' calculated surface energies exceed their liquids' measured surface tensions), were 1.3 J/m² too high on average, and their differences hardly beat predicting none (1.15 against 1.26 J/m²). The work functions of 41 faces, nearly all of elements, were 0.31 eV off, and 0.11 eV too low on average. Works between other compounds, and the distance, are unchecked. About a fifth of the library was added after this comparison: most of its magnets, ordered alloys and semimetals, every crystal of over 24 atoms, and those with Pr, Nd or a noble gas.", "properties": {"work of separation": {"bar": "missed, with an error in a change of 1.18 J/m², against a bar of 0.45 and 1.44 for predicting no change", "least_change_taken_as_resolved": "1.45 J/m²"}, "contact potential": {"bar": "missed, with an error in a change of 0.41 eV, against a bar of 0.30 and 0.82 for predicting no change", "least_change_taken_as_resolved": "0.45 eV"}}}, "warnings": ["Nothing tests how far the two crystals would react in time, or whether this interface could be grown. Other faces, endings or oxygen contents can give very different values."], "caution": "Some of these results are doubtful; see the notes after them.", "substrate": {"formula": "In", "space_group": "I4/mmm", "face": "(110)", "cells_in_the_ending": 1, "outer_planes_before_relaxing": "In, In at 2.3 Å", "bare_work_function_eV": 4.1}, "film": {"formula": "TiIr3", "space_group": "Pm-3m", "face": "(100)", "cells_in_the_ending": 1, "outer_planes_before_relaxing": "Ir₂, TiIr at 1.9 Å", "on_the_relaxed_bare_face": "each element's outermost atom lies at a depth of 0.0 Å for Ir and 2.1 Å for Ti", "note": "The lattice lengths are the unstrained crystal's, and the bare levels the strained film's.", "bare_work_function_eV": 5.3}, "fit": "4 cells of TiIr₃(100) on 5 of In(110), with [001] along [3-3-1], in 55.2 Å² and 73 atoms; the film is strained by −2.8% and −3.7% in the plane and +2.7% along its normal", "values": {"work_of_separation_J_per_m2": 3.15, "shortest_distance_across_A": 2.73, "contact_potential_eV": 1.2}, "standard_errors": {"work_of_separation_J_per_m2": 0.07, "contact_potential_eV": 0.02, "shortest_distance_across_A": 0.09}, "definitions": {"work_of_separation_J_per_m2": "The energy to part the interface into two relaxed slabs, with the film still strained.", "shortest_distance_across_A": "The shortest distance between an atom of the substrate and one of the film.", "contact_potential_eV": "The film's work function less the substrate's, on the bare faces that join.", "standard_errors": "Rough allowances for tied endings, a field in a slab, charge in r²SCAN's bands or a semimetal's gap on the k-mesh. They aren't statistical, and leave out the method's own error."}, "search": ["the learned potential PET-MAD, with D3's dispersion, relaxed 32 placings of 2 pairs of endings, and has a work of separation of 3.14 J/m² for this one", "TiIr₃ ends, before relaxing and in one cell of its face, in Ir₂, TiIr at 1.9 Å"], "other_endings": ["in the same DFT with TiIr₃ ending in TiIr, Ir₂ at 1.9 Å, which ranks 0.13 J/m² behind: contact potential +1.16 eV and work of separation 3.00 J/m², with a bare work function of 5.25 eV for TiIr₃ and Ir–In nearest across (its joined cell's furthest atom, of In, moved 0.97 Å)", "another pair of endings ties with the first, in this ranking or in the potential's alone, so its values could have come first"], "bonding": "shortest distance across 2.73 Å (Ir–In, the film's atom first); contacts within 1.17 times their covalent radii and 0.7 Å of both atoms' shortest: Ir–In 29.0 per nm² at 2.73–2.82 Å", "structure": {"cell_A": [[3.26, 6.645, 0.0], [-6.676, 3.322, 0.0], [0.0, 0.0, 34.56]], "symbols": "In In In In In In In In In In In In In In In In In In In In In In In In In Ti Ir Ir Ir Ti Ir Ir Ir Ti Ir Ir Ir Ti Ir Ir Ir Ti Ir Ir Ir Ti Ir Ir Ir Ti Ir Ir Ir Ti Ir Ir Ir Ti Ir Ir Ir Ti Ir Ir Ir Ti Ir Ir Ir Ti Ir Ir Ir", "substrate_atoms": 25, "positions_from_the_learned_potential_A": [[-3.35, 3.32, 6.6], [-1.71, 4.98, 8.94], [-3.35, 3.32, 11.27], [-1.79, 4.85, 13.6], [-3.2, 3.04, 15.77], [-3.38, 6.64, 6.6], [-1.74, 8.3, 8.94], [-3.38, 6.64, 11.27], [-1.74, 8.31, 13.47], [-3.57, 7.05, 15.78], [-3.41, 9.97, 6.6], [-5.03, 4.98, 8.94], [-0.0, 0.0, 11.27], [-4.92, 5.13, 13.6], [-6.36, 3.54, 15.77], [-0.03, 3.32, 6.6], [1.62, 4.98, 8.94], [-0.03, 3.32, 11.27], [1.47, 5.1, 13.6], [-0.05, 3.38, 16.01], [-0.06, 6.64, 6.6], [-1.68, 1.66, 8.94], [-0.06, 6.64, 11.27], [-1.54, 1.58, 13.61], [-0.42, 6.54, 15.77], [-2.54, 2.55, 27.85], [-0.05, 3.38, 27.96], [-1.72, 4.21, 25.99], [-0.87, 1.72, 26.0], [-2.54, 2.55, 23.98], [-0.06, 3.38, 24.04], [-1.72, 4.21, 22.05], [-0.87, 1.72, 22.05], [-2.54, 2.56, 20.17], [-0.05, 3.38, 20.01], [-1.93, 3.84, 18.05], [-0.51, 1.5, 18.04], [-0.91, 5.87, 27.85], [1.58, 6.7, 27.96], [-0.09, 7.53, 25.99], [0.76, 5.04, 26.0], [-0.91, 5.87, 23.98], [1.57, 6.7, 24.04], [-0.09, 7.53, 22.05], [0.76, 5.04, 22.05], [-0.9, 5.86, 20.16], [1.58, 6.7, 20.02], [0.11, 7.96, 18.04], [0.4, 5.26, 18.04], [-5.88, 4.21, 27.85], [-3.39, 5.04, 27.96], [-5.06, 5.87, 25.99], [-4.21, 3.38, 26.0], [-5.88, 4.21, 23.98], [-3.39, 5.04, 24.04], [-5.06, 5.87, 22.05], [-4.21, 3.38, 22.05], [-5.88, 4.21, 20.16], [-3.39, 5.04, 20.02], [-4.86, 6.24, 18.05], [-4.63, 3.59, 18.03], [-4.25, 7.53, 27.85], [-1.76, 8.36, 27.96], [-3.43, 9.19, 25.99], [-2.58, 6.7, 26.0], [-4.25, 7.53, 23.98], [-1.76, 8.36, 24.04], [-3.43, 9.19, 22.05], [-2.58, 6.7, 22.05], [-4.25, 7.52, 20.18], [-1.76, 8.36, 20.02], [-3.63, 8.77, 18.04], [-2.15, 6.49, 18.03]], "relaxed_positions_A": [[-3.35, 3.32, 6.6], [-1.71, 4.98, 8.94], [-3.35, 3.32, 11.27], [-1.83, 4.78, 13.81], [-3.2, 2.95, 16.08], [-3.38, 6.64, 6.6], [-1.74, 8.3, 8.94], [-3.38, 6.64, 11.27], [-1.74, 8.33, 13.62], [-3.58, 7.11, 16.08], [-3.41, 9.97, 6.6], [-5.03, 4.98, 8.94], [0.0, 0.0, 11.27], [-4.89, 5.21, 13.82], [-6.28, 3.54, 16.08], [-0.03, 3.32, 6.6], [1.62, 4.98, 8.94], [-0.03, 3.32, 11.27], [1.38, 5.13, 13.82], [-0.05, 3.37, 16.28], [-0.06, 6.64, 6.6], [-1.68, 1.66, 8.94], [-0.06, 6.64, 11.27], [-1.46, 1.55, 13.83], [-0.5, 6.52, 16.08], [-2.53, 2.54, 28.14], [-0.05, 3.37, 28.26], [-1.72, 4.2, 26.29], [-0.86, 1.71, 26.29], [-2.54, 2.54, 24.28], [-0.05, 3.37, 24.33], [-1.72, 4.2, 22.34], [-0.87, 1.71, 22.34], [-2.53, 2.55, 20.48], [-0.05, 3.37, 20.3], [-1.92, 3.83, 18.35], [-0.49, 1.5, 18.34], [-0.9, 5.86, 28.14], [1.58, 6.69, 28.26], [-0.09, 7.52, 26.29], [0.77, 5.03, 26.29], [-0.9, 5.86, 24.28], [1.58, 6.69, 24.33], [-0.09, 7.52, 22.34], [0.77, 5.03, 22.34], [-0.9, 5.86, 20.47], [1.58, 6.69, 20.32], [0.11, 7.92, 18.35], [0.39, 5.24, 18.34], [-5.87, 4.2, 28.14], [-3.38, 5.03, 28.26], [-5.05, 5.86, 26.29], [-4.2, 3.37, 26.29], [-5.87, 4.2, 24.28], [-3.39, 5.03, 24.33], [-5.06, 5.86, 22.34], [-4.2, 3.37, 22.34], [-5.88, 4.2, 20.47], [-3.39, 5.03, 20.32], [-4.86, 6.24, 18.35], [-4.6, 3.58, 18.35], [-4.24, 7.52, 28.14], [-1.75, 8.35, 28.26], [-3.42, 9.18, 26.29], [-2.57, 6.69, 26.29], [-4.24, 7.52, 24.28], [-1.76, 8.35, 24.33], [-3.43, 9.19, 22.34], [-2.57, 6.7, 22.34], [-4.25, 7.52, 20.48], [-1.76, 8.35, 20.29], [-3.63, 8.79, 18.35], [-2.18, 6.49, 18.35]], "largest_force_eV_per_A": 0.028}, "notes_on_the_results": {"warnings": ["The calculated cell of In differs in shape from its measured one by over 5%, so the fit and the strains may not be the real crystal's.", "In the joined cell, through much of the slab of In, some distances between neighbours have changed by about 0.3 Å beyond any strain, so it may no longer have the structure that is named."]}, "run_times": ["structure search with the learned potential PET-MAD and D3 (73 atoms): 117 s on 16 vCPUs (AMD EPYC).", "r²SCAN+rVV10 relaxation of a slab in our DFT code, 5 runs (25 to 73 atoms): 28 to 163 s each on 16 vCPUs (AMD EPYC, Intel Xeon).", "r²SCAN+rVV10 single point of a slab in our DFT code, 5 runs (25 to 73 atoms): 27 to 135 s each on 16 vCPUs (AMD EPYC, Intel Xeon)."]}